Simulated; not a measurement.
{"formula": "RaCuFeF7", "space_group": "C2", "property": "relaxed structure and formation energy", "method": {"name": "r²SCAN+U (U = 3 eV on Cu and 2.5 eV on Fe)", "program": "dft", "known_error": "On oxides, oxysalts and halides of mono- and divalent Cu in our tests, each left out of the fit of its elements' energies, it missed measured formation enthalpies by 0.02 eV per atom on average."}, "notes": ["DFT took every step of the relaxation. No distortion of lower symmetry was looked for, except any that an order of spins or orbitals brings, so the crystal may be unstable against one.", "The values with spin–orbit coupling rest on a further run, with no atom moved and the spins started along c. All the others leave it out.", "The hull is built from a list of measured and predicted phases of these elements, in the same method. Most of those were relaxed by a learned potential and then loosely by DFT, which in a few left the potential's cell as it was.", "The energies of the metals with a U, and of O₂, F₂ and Cl₂, each have a shift that is fitted to measured formation enthalpies.", "In our tests on fluorides of Cr and Co, the method favoured the metal's higher valence by about 0.2 eV per metal atom, which bears on the energy above the hull.", "A label such as Ra1 counts that element's sites, in the structure's order.", "The formation energy is relative to bcc Ra, Cu's fitted energy, Fe's fitted energy and F₂'s fitted energy.", "Nearly all the compounds of Ra from which the hull is built are copies of like elements' compounds, so a missing competing phase is likelier than usual.", "Radium has no stable isotope, so this crystal is radioactive.", "Its gap is called direct or indirect in the zone of the magnetic cell, which is twice as large as the crystal's primitive cell and folds its bands.", "In our tests on five chlorides and bromides, the gap in r²SCAN with a U was up to 1.5 eV too narrow. We have tested no fluoride, whose gap may be several eV too narrow.", "r²SCAN+U can choose the wrong magnetic order, or give one to a crystal that really has none.", "Where Cu is beyond divalent, the gap and the moments can be false: r²SCAN with a U gave both to LaCuO₃, whose films are paramagnetic metals (Wang et al., arXiv:2504.07369, 2025)."], "caution": "Some of these results are doubtful; see the notes after them.", "values": {"formation_energy_eV_per_atom": -2.905, "energy_above_hull_meV_per_atom": 0, "band_gap_eV": 2.99, "gap_is_direct": true, "least_direct_gap_eV": 2.99, "density_g_per_cm3": 5.82, "volume_Å3_per_atom": 13.65, "magnetic_order": "antiferromagnetic", "kind_of_order_is_decided_in_this_method": true, "net_moment_μB_per_formula_unit": 0.0, "formation_energy_with_spin_orbit_eV_per_atom": -2.903, "band_gap_with_spin_orbit_eV": 2.98, "dimensions_of_bonding": 3, "is_polar": true, "nearest_neighbours_Å": {"Cu–F": 1.84, "Fe–F": 1.88, "Ra–F": 2.74}, "neighbours": {"Ra1 and Ra2": "12 F at 2.74 to 3.16 Å [RaF₁₂ anticuboctahedron]", "Cu": "6 F at 1.84 to 2.27 Å [CuF₆ octahedron, uneven bonds, angles 74 to 105°]", "Fe": "6 F at 1.88 to 2.00 Å [FeF₆ octahedron, angles 84 to 96°]", "F1": "2 Cu at 1.92 Å (133° apart) and 2 Ra at 3.16 Å", "F2": "2 Fe at 2.00 Å (132° apart) and 2 Ra at 3.11 Å", "F3 and F5": "1 Fe at 1.92 to 1.93 Å, 1 Cu at 2.05 to 2.06 Å (Fe–F–Cu 125 to 128°) and 1 Ra at 2.98 to 3.02 Å", "F4": "1 Fe at 1.88 Å and 2 Ra at 2.74 and 2.78 Å", "F6": "1 Cu at 1.84 Å and 2 Ra at 2.77 and 2.83 Å", "F7 and F8": "1 Fe at 1.94 to 2.00 Å, 1 Cu at 2.10 to 2.27 Å (Fe–F–Cu 99 to 103°) and 2 Ra at 2.95 to 2.96 Å"}, "shortest_distances_of_other_pairs_Å": {"Cu–Fe": 3.21, "Cu–Cu": 3.53, "Fe–Fe": 3.66, "Ra–Cu": 3.81, "Ra–Fe": 3.83}, "lowest_mixture_of_other_formulas": [{"formula": "RaFeF5", "space_group": "P2_12_12_1", "share_of_atoms": 0.7, "formation_energy_eV_per_atom": -3.333, "structure_is_by_analogy": true}, {"formula": "CuF2", "space_group": "P2_1/c", "share_of_atoms": 0.3, "formation_energy_eV_per_atom": -1.878, "structure_is_from": "the Materials Project"}], "energy_above_that_mixture_meV_per_atom": -8}, "structure": {"cell": {"a": 10.83, "b": 10.091, "c": 5.702, "beta": 118.8}, "sites": [["Ra", "2a", 0, 0, 0], ["Ra", "2b", 0, 0.3732, 0.5], ["Cu", "4c", 0.1843, 0.5849, 0.1304], ["Fe", "4c", 0.1916, 0.7955, 0.6421], ["F", "2a", 0, 0.5091, 0], ["F", "2b", 0, 0.8759, 0.5], ["F", "4c", 0.1246, 0.7447, 0.2737], ["F", "4c", 0.1267, 0.2311, 0.2561], ["F", "4c", 0.1328, 0.6363, 0.7444], ["F", "4c", 0.1349, 0.143, 0.7613], ["F", "4c", 0.2455, 0.8918, 0.9725], ["F", "4c", 0.2482, 0.963, 0.531]], "relaxed_in": "r²SCAN+U (U = 3 eV on Cu and 2.5 eV on Fe)", "before_relaxation": {"source": "a guess, made by putting other elements into another crystal's structure, with its cell estimated from like compounds, by learned potentials and a fit to DFT's volumes", "space_group": "C2", "cell": {"a": 10.71, "b": 9.994, "c": 5.681, "beta": 118.47}, "sites": [["Ra", "2a", 0, 0, 0], ["Ra", "2b", 0, 0.3722, 0.5], ["Cu", "4c", 0.1849, 0.5835, 0.1302], ["Fe", "4c", 0.1919, 0.794, 0.6391], ["F", "2a", 0, 0.502, 0], ["F", "2b", 0, 0.8823, 0.5], ["F", "4c", 0.1196, 0.7446, 0.2646], ["F", "4c", 0.1233, 0.2284, 0.2593], ["F", "4c", 0.131, 0.6319, 0.7377], ["F", "4c", 0.1318, 0.145, 0.7617], ["F", "4c", 0.244, 0.8916, 0.973], ["F", "4c", 0.2496, 0.9627, 0.5218]]}}, "notes_on_the_results": {"notes": ["Through its 12 F, Ra1 shares faces with 2 Fe, edges with 4 Ra, 2 Cu and 2 Fe, and corners with 2 Ra, 4 Cu and 2 Fe. Through its 12 F, Ra2 shares faces with 2 Cu, edges with 4 Ra, 2 Cu and 2 Fe, and corners with 2 Ra, 2 Cu and 4 Fe. Through its 6 F, Cu shares a face with 1 Ra, edges with 2 Ra and 1 Fe, and corners with 3 Ra, 1 Cu (Cu–F–Cu 133°) and 2 Fe. Through its 6 F, Fe shares a face with 1 Ra, edges with 2 Ra and 1 Cu, and corners with 3 Ra, 2 Cu and 1 Fe (Fe–F–Fe 132°).", "Another structure of this formula, one built by analogy with a form of BaCuFeF₇, in space group Cc, lies 12 meV per atom above the crystal.", "The relaxed crystal is itself among the listed phases, one built by analogy with a form of BaCuFeF₇.", "Occupations of the d shells' natural orbitals, out of 1 for each spin, with U = 3 eV on Cu and 2.5 eV on Fe: Cu, majority 1.00 × 2, 0.99 × 3 and minority 1.00 × 4, 0.20; Fe, majority 0.99 × 5 and minority 0.21, 0.20, 0.08 × 3.", "The electrons with a U may settle in several states, and this is the lowest that a search found in this cell."]}, "run_times": {"relaxation_and_ground_state": ["r²SCAN+U single point, 9 runs (20 atoms): from 35 s (36 k-points, light settings) to 7.6 min (36 k-points, spin-polarised) on 4 vCPUs, summing to 16 min.", "r²SCAN+U single point, 20 runs (spin-polarised): from 26 s (40 atoms, 18 k-points, light settings) to 6.7 min (40 atoms, 72 k-points) on 16 vCPUs, summing to 24 min.", "r²SCAN+U search for the lowest filling of the orbitals, 2 runs (spin-polarised, light settings): 94 s (20 atoms, 12 k-points) and 96 s (40 atoms, 6 k-points) on 4 vCPUs.", "r²SCAN+U relaxation, 2 runs (spin-polarised): 3.0 min (40 atoms, 20 k-points, 6 steps) and 4.7 min (20 atoms, 36 k-points, 9 steps) on 16 vCPUs.", "r²SCAN+U single point with band energies, 3 runs (40 atoms, spin-polarised): from 1.7 min (12 k-points, bands at 13 k-points) to 8.4 min (72 k-points, bands at 75 k-points) on 16 vCPUs, summing to 12 min.", "r²SCAN+U+SOC single point with band energies (40 atoms, 12 k-points, bands at 13 k-points): 11 min on 16 vCPUs (Intel Xeon).", "Together these used 16 vCPU-hours."]}}